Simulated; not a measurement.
{"formula": "K3Zn2F7", "space_group": "I4/mmm", "property": "point defect", "of": {"defect": "Ba on K's site", "site": ["K", "2a", 0, 0, 0]}, "method": {"name": "r²SCAN supercell at one k-point, searched from several starting structures in PBEsol, relaxed in VASP, given its energies by single points in our DFT code, corrected for its size, and set against HSE06's band edges", "program": "VASP 6.6.1 for the supercells' structures, with our DFT code for their energies, our DFT code for the band edges and the permittivity, and pydefect 0.10.1 for the correction", "known_error": "Twenty donors' levels were 0.15 eV from measured ones on average, but the seven deeper than 0.1 eV were 0.4 off and the worst 1.4; formation energies were 0.5 eV off for Schottky and Frenkel pairs, nearly all in halides, and a like calculation of neutral oxygen vacancies was 0.8 eV off. All those tests but the oxygen vacancies' had VASP's energies for the supercells, and not our DFT code's. The cells weren't relaxed again in our DFT code, which would usually change the energies only slightly."}, "notes": ["Charges from +1 to −1 were calculated, in a supercell of 108 atoms whose images lie 12.1 Å apart. There, at one mean-value k-point, away from Γ, VASP relaxed eleven defect structures with PBEsol, and then, with r²SCAN, the best at each charge that the defect held. A relaxation stops, often at its first step in the second functional, once it is predicted to gain under 4 meV more in the first or 8 meV in the second, and that gain is counted. One that runs out of steps may have up to 50 meV left. The size correction (after Kumagai and Oba) uses a static permittivity of 5.9 to 8.2 by axis. Of two sites it is on the one that is lowest at a charge of +1, by 0.24 eV in PBEsol. Its other charges were started only there, and on another site its levels may differ.", "The remaining notes are on the crystal's structure and ground state.", "The gap of a halide in r²SCAN is typically 25 to 35% too narrow, by our tests."], "caution": "Some of these results are doubtful; see the notes after them.", "structure": {"cell": {"a": 4.05, "c": 21.085}, "sites": [["K", "2a", 0, 0, 0], ["K", "4e", 0, 0, 0.1844], ["Zn", "4e", 0, 0, 0.4035], ["F", "2b", 0, 0, 0.5], ["F", "4e", 0, 0, 0.3083], ["F", "8g", 0, 0.5, 0.0949]], "relaxed_in": "r²SCAN", "starting_structure": "a measured one from the Crystallography Open Database"}, "values": {"host_band_gap_eV": 6.63, "stable_charges": [1, 0], "further_charges_may_be_stable": true, "transition_levels": [{"charges": "+1/0", "above_valence_band_eV": null, "below_conduction_band_eV": null}], "formation_energy_with_fermi_level_at_valence_band_top_eV": {"+1": -4.05, "0": null}, "formation_energy_with_fermi_level_in_mid_gap_eV": -0.73, "growth_for_these_energies": {"favours_the_defect": "most", "chemical_potentials_from_elements_at_0_K_eV": {"Ba": -4.32, "K": -1.83}, "in_equilibrium_with": ["elemental Zn", "solid K₄Zn₃F₁₀ from Alexandria", "solid BaF₂ from the Materials Project"]}, "unpaired_electrons": {"+1": 0, "0": 1}}, "ground_state": {"method": "r²SCAN", "program": "our DFT code", "energy_above_hull_meV_per_atom": 0, "magnetic_order": "none"}, "notes_on_the_results": {"notes": ["Aligned by the mean electrostatic potential, HSE06's valence-band top lies 1.32 eV below r²SCAN's, and its conduction-band bottom 0.42 eV above r²SCAN's, whose gap is 4.89 eV with the supercell's settings. Unless it is said below, a deep level stays put while those edges move, so its depth changes by that edge's shift.", "The formation energies and levels are from single points in our DFT code with r²SCAN, at the same k-point, on the structures that VASP relaxed: the perfect cell's and the defect's at a charge of +1, and also as the trapped electron distorts it. The elements' energies are our DFT code's too, as the chemical potentials are. The structures, the spins, the orbitals that decide which states count and the relaxation that follows a capture are VASP's. So are r²SCAN's own gap and band edges above.", "It isn't known whether the defect can turn negative.", "At a charge of +1, it has 12 F at 2.79 to 2.82 Å, where K had 12 F at 2.85 Å. At a charge of 0 the defect has the localised electron. 46% of its orbital is on one Zn, with 7% on one F nearby. The Zn's 6 bonds to F, of 1.99 to 2.06 Å, lengthen by between 0.12 and 0.28 Å.", "The following capture's numbers are only for information, and aren't settled, since the energy of one of its two charges isn't. At a charge of 0 the defect can capture a hole from the valence-band top, which frees 6.02 eV. The atoms then move, by 2.8 amu^½ Å in mass-weighted distance, and give 1.77 eV to phonons, so the emission peaks at 4.25 eV. Of that relaxation, 0.50 eV is the correction for the cell's size, mostly for the ions' polarisation beyond it. The motion and its forces are only those within the cell. By the forces that set off that motion, the phonons' mean energy is 50 meV, and so the Huang–Rhys factor is 36. That makes the band 0.70 eV wide at half its height in the cold, and 0.81 eV at 300 K. The two states' parabolas cross 2.5 eV up, which is the classical barrier to capture without light. Any error in HSE06's gap passes into these energies.", "At a charge of −1 the extra electrons spread widely from each of the search's usual starting structures that settled in PBEsol, whose conduction band lies too low. So four distorted starting structures were relaxed again at a k-point where that band lies 0.63 eV higher. None gave a settled structure with those electrons localised in the gap. A DX centre isn't ruled out.", "At a charge of 0 the electron is loosely trapped. In our tests such ones came out up to 1.1 eV deeper than in HSE06, so that charge's energy and levels aren't settled.", "These numbers aren't settled, and are only for information. With the Fermi level at the valence-band top, the formation energy came out at 1.97 eV at a charge of 0. A localised carrier's energy is from an orbital of the distorted cell without it, and moves with its band edge from r²SCAN to HSE06. Counted from the valence-band top, the runs put the level (+1/0) at 6.02 eV.", "F₂ is taken as no richer than at 1000 K and 1 bar, and all else is at 0 K. With the Fermi level less than 4.05 eV above the valence-band top its energy is below zero, so it would form until it had pushed the Fermi level back.", "Only the nearest neighbours are listed, so longer bonds may be left out. HSE06 often makes so wide a gap too narrow, by a few tenths of an eV or, in the widest, by over 2 eV, so levels may lie further from one edge or both than is given, and one just inside the true gap may be missed. The edges' error also passes into the formation energies of charged states, and of those with a shallow or localised carrier."]}, "run_times": {"this_property": ["Our DFT code, r²SCAN single point (12 atoms, 64 k-points): 5 s on 4 vCPUs (Intel Xeon 6975P-C).", "Our DFT code, HSE06 single point with band energies (12 atoms, 49 k-points, bands at 2 k-points): 28 s on 16 vCPUs (AMD EPYC).", "Our DFT code, r²SCAN single point with band energies (12 atoms, 147 k-points, bands at 4 k-points): 5 s on 4 vCPUs (Intel Xeon 6975P-C).", "Our DFT code, r²SCAN DFPT Γ-point phonons, permittivity and Born charges with their ground state (12 atoms, 64 k-points, further k-points of its own for the field's response): 53 s on 4 vCPUs (Intel Xeon 6975P-C).", "pydefect, finite-size charge corrections, 14 runs: 3 to 5 s each on 4 vCPUs (AMD EPYC), summing to 46 s.", "Our DFT code, r²SCAN single point, 3 runs (108 atoms, 1 k-point): from 36 s to 53 s (charged cell) on 4 vCPUs (Intel Xeon), summing to 2.3 min.", "Our DFT code, r²SCAN single point with band energies (12 atoms, 147 k-points, bands at 19 k-points): 10 s on 4 vCPUs (Intel Xeon).", "Its runs, timed or not, include those on the perfect crystal, and any on an element, but not those behind its hull of competing phases."]}}